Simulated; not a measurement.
{"series": "Core levels of the products of the adsorption of ZnEt2 on Ge(100)", "what_changes": "how the surface is ended", "about": "These values are gathered from the members' own records, and the series may have further members that aren't given here. A pair of members is compared in the methods that have both. The methods disagree on it if two put it in opposite orders, each by more than any stated margin, and it's otherwise too close to tell if one is within that margin. Signs are counted likewise. A percentage is null where the mean size is within the margin. Agreement between methods doesn't show that they're right.", "quantities": [{"quantity": "Zn 2p3/2 binding energy from the clean face's vacuum level, in eV", "methods_and_checks": ["Plane-wave PAW DFT in VASP 6.6.1, as the difference of total energies with and without a core hole, corrected on a surface for the hole's periodic images. Each functional takes the same structure, which r²SCAN+rVV10 in our DFT code relaxed, mostly from a learned potential's proposal. Each element's binding energies are tied to one measured line, so the functionals' agreement on their size shows little, and it's their changes between members that test them. The runs have a frozen core, and on our test molecules r²SCAN's 2p shifts of Al, Si, P and S were on average 6 to 7% larger than all-electron PySCF's, by up to 0.6 eV, and some metals' were off by as large a share or more. A small shift whose initial- and final-state parts nearly cancel can be off by a larger one. A member with unlike atoms of an element gives the sort that its note names. Unless the quantity names an element, that atom can be of another element from one member to the next, as the one that binds comes first. Outside metals each face has its own zero, its vacuum level, so a change of binding energy between faces includes that of their potentials, and spectra wouldn't show it as it stands. Members can differ in their site and coverage, and their own records have the known errors."], "members": [{"member": "bare Ge(100), with buckled dimers (p(2×2))", "note": "2p3/2 of Zn in C2H5Zn, bonded to C, and to Ge of the surface; its sort is unchecked against measurements", "r²SCAN": 1026.9, "HSE06": 1026.91, "PBEsol": 1026.78}, {"member": "Ge(100)-(2×1), with one OH and one H on each dimer, and every OH on the same side of the row", "note": "2p3/2 of Zn in C2H5Zn, bonded to C, and to 2 O of the surface; its sort is unchecked against measurements", "r²SCAN": 1026.47, "HSE06": 1026.52, "PBEsol": 1026.39}], "agreement": {"margin": 0.1, "all methods": {"on_each_member's_sign": {"agree": 2, "disagree": 0}, "on_each_pair's_order": {"agree": 1, "disagree": 0}}, "HSE06 against r²SCAN": {"on_each_member's_sign": {"agree": 2, "disagree": 0}, "on_each_pair's_order": {"agree": 1, "disagree": 0}, "mean_difference": 0.03, "mean_absolute_difference_as_percent_of_the_mean_size": 0.0, "mean_absolute_difference_in_changes_between_members_as_percent_of_their_mean_size": 9.3}, "PBEsol against r²SCAN": {"on_each_member's_sign": {"agree": 2, "disagree": 0}, "on_each_pair's_order": {"agree": 1, "disagree": 0}, "mean_difference": -0.1, "mean_absolute_difference_as_percent_of_the_mean_size": 0.0, "mean_absolute_difference_in_changes_between_members_as_percent_of_their_mean_size": 9.3}}}, {"quantity": "shift from free ZnEt2's Zn bonded to 2 C, in eV", "methods_and_checks": ["Plane-wave PAW DFT in VASP 6.6.1, as the difference of total energies with and without a core hole, corrected on a surface for the hole's periodic images. Each functional takes the same structure, which r²SCAN+rVV10 in our DFT code relaxed, mostly from a learned potential's proposal. Each element's binding energies are tied to one measured line, so the functionals' agreement on their size shows little, and it's their changes between members that test them. The runs have a frozen core, and on our test molecules r²SCAN's 2p shifts of Al, Si, P and S were on average 6 to 7% larger than all-electron PySCF's, by up to 0.6 eV, and some metals' were off by as large a share or more. A small shift whose initial- and final-state parts nearly cancel can be off by a larger one. A member with unlike atoms of an element gives the sort that its note names. Unless the quantity names an element, that atom can be of another element from one member to the next, as the one that binds comes first. Outside metals each face has its own zero, its vacuum level, so a change of binding energy between faces includes that of their potentials, and spectra wouldn't show it as it stands. Members can differ in their site and coverage, and their own records have the known errors."], "members": [{"member": "bare Ge(100), with buckled dimers (p(2×2))", "note": "2p3/2 of Zn in C2H5Zn, bonded to C, and to Ge of the surface; counted from free ZnEt2's Zn bonded to 2 C; its sort is unchecked against measurements", "r²SCAN": -1.51, "HSE06": -1.5, "PBEsol": -1.59}, {"member": "Ge(100)-(2×1), with one OH and one H on each dimer, and every OH on the same side of the row", "note": "2p3/2 of Zn in C2H5Zn, bonded to C, and to 2 O of the surface; counted from free ZnEt2's Zn bonded to 2 C; its sort is unchecked against measurements", "r²SCAN": -1.95, "HSE06": -1.89, "PBEsol": -1.98}], "agreement": {"margin": 0.1, "all methods": {"on_each_member's_sign": {"agree": 2, "disagree": 0}, "on_each_pair's_order": {"agree": 1, "disagree": 0}}, "HSE06 against r²SCAN": {"on_each_member's_sign": {"agree": 2, "disagree": 0}, "on_each_pair's_order": {"agree": 1, "disagree": 0}, "mean_difference": 0.035, "mean_absolute_difference_as_percent_of_the_mean_size": 2.0, "mean_absolute_difference_in_changes_between_members_as_percent_of_their_mean_size": 11.4}, "PBEsol against r²SCAN": {"on_each_member's_sign": {"agree": 2, "disagree": 0}, "on_each_pair's_order": {"agree": 1, "disagree": 0}, "mean_difference": -0.055, "mean_absolute_difference_as_percent_of_the_mean_size": 3.2, "mean_absolute_difference_in_changes_between_members_as_percent_of_their_mean_size": 11.4}}}, {"quantity": "C 1s binding energy from the clean face's vacuum level, in eV", "methods_and_checks": ["Plane-wave PAW DFT in VASP 6.6.1, as the difference of total energies with and without a core hole, corrected on a surface for the hole's periodic images. Each functional takes the same structure, which r²SCAN+rVV10 in our DFT code relaxed, mostly from a learned potential's proposal. Each element's binding energies are tied to one measured line, so the functionals' agreement on their size shows little, and it's their changes between members that test them. The runs have a frozen core, and on our test molecules r²SCAN's 2p shifts of Al, Si, P and S were on average 6 to 7% larger than all-electron PySCF's, by up to 0.6 eV, and some metals' were off by as large a share or more. A small shift whose initial- and final-state parts nearly cancel can be off by a larger one. A member with unlike atoms of an element gives the sort that its note names. Unless the quantity names an element, that atom can be of another element from one member to the next, as the one that binds comes first. Outside metals each face has its own zero, its vacuum level, so a change of binding energy between faces includes that of their potentials, and spectra wouldn't show it as it stands. Members can differ in their site and coverage, and their own records have the known errors."], "members": [{"member": "bare Ge(100), with buckled dimers (p(2×2))", "note": "1s of C in C2H5, bonded to 2 H and C, and to Ge of the surface; its sort is unchecked against measurements", "r²SCAN": 288.89, "HSE06": 288.9, "PBEsol": 288.91}, {"member": "Ge(100)-(2×1), with one OH and one H on each dimer, and every OH on the same side of the row", "note": "1s of C in C2H5, bonded to 2 H and C, and to Ge of the surface; its sort is unchecked against measurements", "r²SCAN": 288.69, "HSE06": 288.75, "PBEsol": 288.73}], "agreement": {"margin": 0.1, "all methods": {"on_each_member's_sign": {"agree": 2, "disagree": 0}, "on_each_pair's_order": {"agree": 1, "disagree": 0}}, "HSE06 against r²SCAN": {"on_each_member's_sign": {"agree": 2, "disagree": 0}, "on_each_pair's_order": {"agree": 1, "disagree": 0}, "mean_difference": 0.035, "mean_absolute_difference_as_percent_of_the_mean_size": 0.0, "mean_absolute_difference_in_changes_between_members_as_percent_of_their_mean_size": 25.0}, "PBEsol against r²SCAN": {"on_each_member's_sign": {"agree": 2, "disagree": 0}, "on_each_pair's_order": {"agree": 1, "disagree": 0}, "mean_difference": 0.03, "mean_absolute_difference_as_percent_of_the_mean_size": 0.0, "mean_absolute_difference_in_changes_between_members_as_percent_of_their_mean_size": 10.0}}}, {"quantity": "shift from free ZnEt2's C bonded to 2 H, C and Zn, in eV", "methods_and_checks": ["Plane-wave PAW DFT in VASP 6.6.1, as the difference of total energies with and without a core hole, corrected on a surface for the hole's periodic images. Each functional takes the same structure, which r²SCAN+rVV10 in our DFT code relaxed, mostly from a learned potential's proposal. Each element's binding energies are tied to one measured line, so the functionals' agreement on their size shows little, and it's their changes between members that test them. The runs have a frozen core, and on our test molecules r²SCAN's 2p shifts of Al, Si, P and S were on average 6 to 7% larger than all-electron PySCF's, by up to 0.6 eV, and some metals' were off by as large a share or more. A small shift whose initial- and final-state parts nearly cancel can be off by a larger one. A member with unlike atoms of an element gives the sort that its note names. Unless the quantity names an element, that atom can be of another element from one member to the next, as the one that binds comes first. Outside metals each face has its own zero, its vacuum level, so a change of binding energy between faces includes that of their potentials, and spectra wouldn't show it as it stands. Members can differ in their site and coverage, and their own records have the known errors."], "members": [{"member": "bare Ge(100), with buckled dimers (p(2×2))", "note": "1s of C in C2H5, bonded to 2 H and C, and to Ge of the surface; counted from free ZnEt2's C bonded to 2 H, C and Zn; its sort is unchecked against measurements", "r²SCAN": -0.56, "HSE06": -0.57, "PBEsol": -0.7}, {"member": "Ge(100)-(2×1), with one OH and one H on each dimer, and every OH on the same side of the row", "note": "1s of C in C2H5, bonded to 2 H and C, and to Ge of the surface; counted from free ZnEt2's C bonded to 2 H, C and Zn; its sort is unchecked against measurements", "r²SCAN": -0.77, "HSE06": -0.72, "PBEsol": -0.89}], "agreement": {"margin": 0.1, "all methods": {"on_each_member's_sign": {"agree": 2, "disagree": 0}, "on_each_pair's_order": {"agree": 1, "disagree": 0}}, "HSE06 against r²SCAN": {"on_each_member's_sign": {"agree": 2, "disagree": 0}, "on_each_pair's_order": {"agree": 1, "disagree": 0}, "mean_difference": 0.02, "mean_absolute_difference_as_percent_of_the_mean_size": 4.5, "mean_absolute_difference_in_changes_between_members_as_percent_of_their_mean_size": 28.6}, "PBEsol against r²SCAN": {"on_each_member's_sign": {"agree": 2, "disagree": 0}, "on_each_pair's_order": {"agree": 1, "disagree": 0}, "mean_difference": -0.13, "mean_absolute_difference_as_percent_of_the_mean_size": 19.5, "mean_absolute_difference_in_changes_between_members_as_percent_of_their_mean_size": 9.5}}}, {"quantity": "shift from free ZnEt2's C bonded to 3 H and C, in eV", "methods_and_checks": ["Plane-wave PAW DFT in VASP 6.6.1, as the difference of total energies with and without a core hole, corrected on a surface for the hole's periodic images. Each functional takes the same structure, which r²SCAN+rVV10 in our DFT code relaxed, mostly from a learned potential's proposal. Each element's binding energies are tied to one measured line, so the functionals' agreement on their size shows little, and it's their changes between members that test them. The runs have a frozen core, and on our test molecules r²SCAN's 2p shifts of Al, Si, P and S were on average 6 to 7% larger than all-electron PySCF's, by up to 0.6 eV, and some metals' were off by as large a share or more. A small shift whose initial- and final-state parts nearly cancel can be off by a larger one. A member with unlike atoms of an element gives the sort that its note names. Unless the quantity names an element, that atom can be of another element from one member to the next, as the one that binds comes first. Outside metals each face has its own zero, its vacuum level, so a change of binding energy between faces includes that of their potentials, and spectra wouldn't show it as it stands. Members can differ in their site and coverage, and their own records have the known errors."], "members": [{"member": "bare Ge(100), with buckled dimers (p(2×2))", "note": "1s of C in C2H5, bonded to 3 H and C; counted from free ZnEt2's C bonded to 3 H and C; its sort is unchecked against measurements", "r²SCAN": -0.9, "HSE06": -0.91, "PBEsol": -1.02}, {"member": "Ge(100)-(2×1), with one OH and one H on each dimer, and every OH on the same side of the row", "note": "1s of C in C2H5, bonded to 3 H and C; counted from free ZnEt2's C bonded to 3 H and C; its sort is unchecked against measurements", "r²SCAN": -1.18, "HSE06": -1.16, "PBEsol": -1.26}], "agreement": {"margin": 0.1, "all methods": {"on_each_member's_sign": {"agree": 2, "disagree": 0}, "on_each_pair's_order": {"agree": 1, "disagree": 0}}, "HSE06 against r²SCAN": {"on_each_member's_sign": {"agree": 2, "disagree": 0}, "on_each_pair's_order": {"agree": 1, "disagree": 0}, "mean_difference": 0.005, "mean_absolute_difference_as_percent_of_the_mean_size": 1.4, "mean_absolute_difference_in_changes_between_members_as_percent_of_their_mean_size": 10.7}, "PBEsol against r²SCAN": {"on_each_member's_sign": {"agree": 2, "disagree": 0}, "on_each_pair's_order": {"agree": 1, "disagree": 0}, "mean_difference": -0.1, "mean_absolute_difference_as_percent_of_the_mean_size": 9.6, "mean_absolute_difference_in_changes_between_members_as_percent_of_their_mean_size": 14.3}}}, {"quantity": "shift from the substrate's own line, of a surface atom that the species has changed, in eV", "methods_and_checks": ["Plane-wave PAW DFT in VASP 6.6.1, as the difference of total energies with and without a core hole, corrected on a surface for the hole's periodic images. Each functional takes the same structure, which r²SCAN+rVV10 in our DFT code relaxed, mostly from a learned potential's proposal. Each element's binding energies are tied to one measured line, so the functionals' agreement on their size shows little, and it's their changes between members that test them. The runs have a frozen core, and on our test molecules r²SCAN's 2p shifts of Al, Si, P and S were on average 6 to 7% larger than all-electron PySCF's, by up to 0.6 eV, and some metals' were off by as large a share or more. A small shift whose initial- and final-state parts nearly cancel can be off by a larger one. A member with unlike atoms of an element gives the sort that its note names. Unless the quantity names an element, that atom can be of another element from one member to the next, as the one that binds comes first. Outside metals each face has its own zero, its vacuum level, so a change of binding energy between faces includes that of their potentials, and spectra wouldn't show it as it stands. Members can differ in their site and coverage, and their own records have the known errors."], "members": [{"member": "bare Ge(100), with buckled dimers (p(2×2))", "note": "3d5/2 of surface Ge bonded to 3 Ge, and to C of the species; its sort is unchecked against measurements", "r²SCAN": 0.15, "HSE06": 0.18, "PBEsol": 0.12}, {"member": "Ge(100)-(2×1), with one OH and one H on each dimer, and every OH on the same side of the row", "note": "3d5/2 of surface Ge bonded to 3 Ge, and to C of the species; its sort is unchecked against measurements", "r²SCAN": 0.08, "HSE06": 0.08, "PBEsol": 0.06}], "agreement": {"margin": 0.1, "all methods": {"on_each_member's_sign": {"agree": 1, "disagree": 0, "too_close_to_tell": 1}, "on_each_pair's_order": {"agree": 0, "disagree": 0, "too_close_to_tell": 1}}, "HSE06 against r²SCAN": {"on_each_member's_sign": {"agree": 1, "disagree": 0, "too_close_to_tell": 1}, "on_each_pair's_order": {"agree": 0, "disagree": 0, "too_close_to_tell": 1}, "mean_difference": 0.015, "mean_absolute_difference_as_percent_of_the_mean_size": 13.0, "mean_absolute_difference_in_changes_between_members_as_percent_of_their_mean_size": null}, "PBEsol against r²SCAN": {"on_each_member's_sign": {"agree": 1, "disagree": 0, "too_close_to_tell": 1}, "on_each_pair's_order": {"agree": 0, "disagree": 0, "too_close_to_tell": 1}, "mean_difference": -0.025, "mean_absolute_difference_as_percent_of_the_mean_size": 21.7, "mean_absolute_difference_in_changes_between_members_as_percent_of_their_mean_size": null}}}]}